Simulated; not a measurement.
{"formula": "ScPd2Pb", "space_group": "Fm-3m", "property": "surface energy and work function", "of": {"face": "(1 1 0)", "termination": "ScPd2Pb, with ScPd2Pb at 2.35 Å beneath it as cut"}, "method": {"name": "r²SCAN on a slab", "program": "dft", "known_error": "In our r²SCAN tests, work functions were 0.2 eV too low on average and up to 0.7 (37 faces of 16 crystals), and five elements' mean surface energies within 21% of measurement; compounds' are untested."}, "notes": ["The surface stress is rough: in our test on one face of a metal, it went from 0.8 to 1.9 N/m with the mesh and the thickness.", "The cut breaks 12.8 Pd–Pb (2.87 Å), 12.8 Pd–Pd (3.32 Å), 12.8 Sc–Pb (3.32 Å) and 12.8 Sc–Pd (2.87 Å) bonds per nm², for the two new faces together.", "The slab is bare and stoichiometric. A learned potential (PET-OMat) chose its cut and starting positions, from which r²SCAN relaxed it. A reconstruction may have been missed, and no other thickness was tried.", "The values leave out spin–orbit coupling."], "structure": {"cell": {"a": 6.638}, "sites": [["Sc", "4a", 0, 0, 0], ["Pd", "8c", 0.25, 0.25, 0.25], ["Pb", "4b", 0.5, 0.5, 0.5]], "relaxed_in": "r²SCAN", "starting_structure": "a calculated one from the Materials Cloud three-dimensional crystals database, as copied in the data set Massive Atomic Diversity", "slab": {"atoms": 28, "thickness_A": 16.4, "surface_cell": {"a": 4.69, "b": 6.64, "gamma": 90.0}}}, "values": {"surface_energy_J_per_m2": 1.03, "work_function_eV": 4.04, "tensile_surface_stress_averaged_over_directions_N_per_m": 2.2, "outer_atoms_move_out_from_slab_middle_A": {"Sc": -0.1, "Pd": -0.18, "Pb": 0.31}}, "ground_state": {"method": "r²SCAN", "program": "dft", "energy_above_hull_meV_per_atom": 9, "magnetic_order": "none"}, "run_times": {"this_property": ["The learned potential PET-OMat, first guess at the structure, which DFT may not use (4 atoms): 8 s on 4 vCPUs (AMD EPYC).", "The learned potential PET-OMat, screening and relaxations of candidate slabs, 3 runs (at most 112 atoms): from 27 s (1 face) to 1.8 min (8 faces) on 16 vCPUs (AMD EPYC), summing to 2.7 min.", "r²SCAN relaxation in a fixed cell, 5 runs (cell with vacuum): from 12 s (16 atoms, 64 k-points, 5 steps) to 64 s (40 atoms, 36 k-points, 5 steps) on 16 vCPUs (AMD EPYC), summing to 3.0 min.", "r²SCAN single point, 6 runs: from 18 s (16 atoms, 144 k-points, cell with vacuum) to 58 s (40 atoms, 81 k-points, cell with vacuum) on 16 vCPUs (AMD EPYC), summing to 3.6 min.", "r²SCAN single point, 4 runs: from 25 s (4 atoms, 2,448 k-points) to 55 s (8 atoms, 1,620 k-points) on 4 vCPUs (AMD EPYC), summing to 2.7 min.", "Together these used 2.7 vCPU-hours.", "These runs were for 5 cuts of its faces together."]}}